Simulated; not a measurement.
{"formula": "Mg5IrAg4", "space_group": "P4/mmm", "property": "electric field gradients and quadrupole couplings", "method": {"name": "r²SCAN", "program": "dft", "known_error": "These runs use's own PAW data, which differ from the ground state's."}, "notes": ["The gradients are for atoms at rest. Vzz is the tensor's principal value of largest size. A coupling is the size of eQVzz/h, for the isotope's tabulated quadrupole moment Q (Stone, IAEA, INDC(NDS)-0833, 2021). A site's number counts its element's sites in the structure's order.", "Spin–orbit coupling is left out, which can move the gradients at and beside Ir. In our tests it moved some heavy elements' by next to nothing, and Bi's in Bi₂Se₃ by over half."], "structure": {"cell": {"a": 3.22, "c": 16.669}, "sites": [["Mg", "1a", 0, 0, 0], ["Mg", "2g", 0, 0, 0.2062], ["Mg", "2g", 0, 0, 0.4139], ["Ir", "1d", 0.5, 0.5, 0.5], ["Ag", "2h", 0.5, 0.5, 0.103], ["Ag", "2h", 0.5, 0.5, 0.3098]], "relaxed_in": "r²SCAN", "starting_structure": "a calculated one from the Alexandria database"}, "values": {"sites": {"Mg1": {"Vzz_1e21_V_per_m2": 0.05, "asymmetry": 0.0, "isotope": "25Mg", "quadrupole_coupling_size_MHz": 0.259, "highest_NQR_line_MHz": 0.078}, "Mg2": {"Vzz_1e21_V_per_m2": -0.04, "asymmetry": 0.0, "isotope": "25Mg", "quadrupole_coupling_size_MHz": 0.207, "highest_NQR_line_MHz": 0.062}, "Mg3": {"Vzz_1e21_V_per_m2": 0.53, "asymmetry": 0.0, "isotope": "25Mg", "quadrupole_coupling_size_MHz": 2.54, "highest_NQR_line_MHz": 0.763}, "Ir": {"Vzz_1e21_V_per_m2": 8.76, "asymmetry": 0.0, "Vzz_axis": "along c", "isotope": "191Ir", "quadrupole_coupling_size_MHz": 173, "highest_NQR_line_MHz": 86.4}, "Ag1": {"Vzz_1e21_V_per_m2": 1.45, "asymmetry": 0.0}, "Ag2": {"Vzz_1e21_V_per_m2": -2.78, "asymmetry": 0.0}}}, "ground_state": {"method": "r²SCAN", "program": "dft", "energy_above_hull_meV_per_atom": 2, "magnetic_order": "none"}, "notes_on_the_results": {"notes": ["By Löwdin's projections in the DFT code, Ir's d orbitals hold 8.68 electrons, and dxy + dx²−y² − (dxz + dyz)/2 − dz² is −0.11, with z along the axis of Vzz. These counts move charge from anions to cations, so they compare only between sites with like neighbours, and to about 0.03 electron. A positive imbalance makes Vzz more positive, but uneven p orbitals, which aren't counted, often outweigh it.", "The gradient at Ir is less sure than the known error says.", "At Mg1, Mg2, Mg3, Ag1 and Ag2, a coarser mesh of k-points may change the gradient by up to a quarter, or by 0.04 × 10²¹ V/m² where it is small."]}, "run_times": {"this_property": ["r²SCAN single point with electric field gradients (10 atoms, 2,352 k-points): 4.2 min on 4 vCPUs (Intel Xeon).", "r²SCAN single point with electric field gradients on a coarser k-mesh as a check (10 atoms, 1,176 k-points): 31 s on 4 vCPUs (Intel Xeon).", "r²SCAN single point (10 atoms, 484 k-points): 18 s on 4 vCPUs (AMD EPYC).", "Together these used 20 vCPU-minutes."]}}